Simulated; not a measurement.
{"formula": "Ba2ZrTiO6", "space_group": "Fm-3m", "property": "point defect", "of": {"defect": "Eu on Ba's site"}, "method": {"name": "HSE06 supercell at one k-point, with the atoms held where r²SCAN left them after a search in PBEsol, and corrected for its size", "program": "VASP 6.6.1, with our DFT code for the band gap and the permittivities, and pydefect 0.10.1 for the correction", "known_error": "Levels of a 4f shell weren't checked against measurement, but in r²SCAN Eu's lay 1.1 and 2.9 eV nearer the valence band, in two crystals, than an empirical model of spectra puts them."}, "notes": ["Each charge's spin was set by Hund's rule.", "The remaining notes are on the crystal's structure and ground state.", "The gap in r²SCAN is typically 20 to 30% too narrow, by our tests."], "caution": "Some of these results are doubtful; see the notes after them.", "values": {"stable_charges": null, "transition_levels": null}, "structure": {"cell": {"a": 8.191}, "sites": [["Ba", "8c", 0.25, 0.25, 0.25], ["Zr", "4a", 0, 0, 0], ["Ti", "4b", 0.5, 0.5, 0.5], ["O", "24e", 0.2573, 0, 0]], "relaxed_in": "r²SCAN", "starting_structure": "a calculated one from the Open Quantum Materials Database"}, "ground_state": {"method": "r²SCAN", "program": "our DFT code", "energy_above_hull_meV_per_atom": 1, "magnetic_order": "none"}, "notes_on_the_results": {"notes": ["Charges from +3 to −1 were calculated, in a supercell of 60 atoms whose images lie 10.0 Å apart. There, at one mean-value k-point, away from Γ, VASP relaxed 15 defect structures with PBEsol, and then, with r²SCAN, the best at each charge that the defect held. A relaxation stops, often at its first step in the second functional, once it is predicted to gain under 4 meV more in the first or 8 meV in the second, and that gain is counted. One that runs out of steps may have up to 50 meV left. The size correction (after Kumagai and Oba) uses a static permittivity of 130.", "VASP then ran HSE06 on three of the defect's structures and on the perfect cell, with the atoms held. Those are the states that were stable in r²SCAN or might become so, and the hybrid hasn't tested any other charge. The valence-band top is the perfect cell's highest level, moved by r²SCAN's step from its k-point to the true top, and the gap of 3.9 eV is HSE06's by our DFT code.", "Its levels in HSE06 aren't settled, since not every run finished soundly.", "Counting from the valence-band top, the study from r²SCAN's energies, in the same gap, has (+1/0) at 2.06 eV.", "These further numbers aren't settled. By HSE06's own states, at +1 and 0, (+1/0) lies 1.91 eV below the conduction-band bottom."]}, "run_times": {"this_property": ["Our DFT code, r²SCAN single point (10 atoms, 4×4×4 k-mesh): 6 s on 4 vCPUs (AMD EPYC).", "Our DFT code, HSE06 single point (10 atoms, 4×4×4 k-mesh): 10 s on 16 vCPUs (AMD EPYC).", "Our DFT code, r²SCAN single point with band energies (10 atoms, 5×5×5 k-mesh, bands at 4 k-points): 5 s on 4 vCPUs (AMD EPYC).", "Our DFT code, r²SCAN DFPT Γ-point phonons, permittivity and Born charges with their ground state (10 atoms, 5×5×5 k-mesh, further k-points of its own for the field's response): 14 s on 16 vCPUs (AMD EPYC).", "pydefect, finite-size charge corrections, 17 runs: 2 to 3 s each on 4 vCPUs, summing to 36 s.", "Its runs, timed or not, include those on the perfect crystal, and the semilocal search for the defect's structures."]}}